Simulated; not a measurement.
{"formula": "LiCuPtO4", "space_group": "Imma", "property": "orbital make-up of the electronic states", "method": {"name": "r²SCAN+U (U = 3 eV on Cu), with Löwdin's projections of the states", "program": "our DFT code", "known_error": "In our tests on eleven compounds of Cr to Ni, VASP's U, which acts on other orbitals than our DFT code's, gave the d states 1 to 9 points more of the valence edge, in one made the lowest empty state another band's, and moved the d states' centre up by up to 0.4 eV and the anion's p down by up to 0.6 in the five where those were compared, while another choice of orbitals often changes a share by 10 to 60% of itself."}, "notes": ["Our DFT code projects the states on free atoms' orbitals, made orthogonal by Löwdin's method, and our own script averages over energy, so counts and shares are approximate.", "A shell's centre is the mean energy of the middle 80% of its filled states, over all its element's atoms, and its marks are the means around their 10% and 90% points. Its count includes its share of the bonds, so a formally empty shell has one too.", "What a shell has below the lowest energy that is counted, as in the 2s bands of N, O and F, is left out, so its count can be short.", "Energies are from the Fermi level, and states are counted down to −12 eV. A shell may have gaps between its marks, so its centre is a mean and needn't be a level. Weight in a distant band can pull a mark far out, and the centre too.", "The U lowers the filled states of the shell that it acts on and raises the empty ones, so these figures depend on its size.", "Densities of states are of both spins, and are converged to about 5%, except beside narrow peaks and in dips. Those at the Fermi level are averaged over about 0.1 eV, so beside a steep edge they take in its tail.", "The rest of the states lies in shells that aren't named, such as most elements' outer s, or in no orbital, as between the atoms. Most metals' empty p shells aren't projected on, so their neighbours' counts and shares take in part of that weight.", "These states are calculated without spin–orbit coupling, which would split Pt 5d.", "The remaining notes are on the crystal's structure and ground state.", "r²SCAN+U can choose the wrong magnetic order, or give one to a crystal that really has none."], "caution": "The crystal's structure or ground state is in some doubt; see the notes after the results.", "structure": {"cell": {"a": 5.625, "b": 6.068, "c": 9.005}, "sites": [["Li", "4e", 0, 0.25, 0.6565], ["Cu", "4c", 0.25, 0.25, 0.25], ["Pt", "4a", 0, 0, 0], ["O", "8h", 0, 0.0384, 0.2201], ["O", "8i", 0.2264, 0.25, 0.9788]], "relaxed_in": "r²SCAN+U (U = 3 eV on Cu)", "starting_structure": "a calculated one from the Alexandria database"}, "values": {"filled_shells": {"Cu 3d": {"electrons_per_atom": 9.2, "centre_eV": -3.84, "lower_mark_eV": -6.1, "upper_mark_eV": -1.8}, "Pt 5d": {"electrons_per_atom": 7.4, "centre_eV": -4.27, "lower_mark_eV": -7.0, "upper_mark_eV": -0.8}, "O 2p": {"electrons_per_atom": 4.9, "centre_eV": -3.68, "lower_mark_eV": -6.7, "upper_mark_eV": -1.0}}, "states_at_the_fermi_level_per_eV_per_atom": 0.38, "mean_states_per_eV_per_atom_in_ranges_from_the_fermi_level": {"−1.5 to 0 eV": 0.56, "−0.3 to 0 eV": 0.42, "0 to 0.3 eV": 0.33, "0 to 1.5 eV": 0.12}, "shares_at_the_fermi_level_percent": {"O 2p": 61, "Pt 5d": 25, "Cu 3d": 11, "the rest": 3}, "states_at_the_fermi_level_per_eV_per_atom_of_its_element": {"Cu 3d": 0.28, "Pt 5d": 0.66, "O 2p": 0.41}}, "ground_state": {"method": "r²SCAN+U", "program": "our DFT code", "energy_above_hull_meV_per_atom": 11, "magnetic_order": "ferrimagnetic"}, "notes_on_the_results": {"notes": ["Within 1.5 eV of the Fermi level the density of states, per eV and atom and averaged over about 0.1 eV, is highest (0.79) at −1.10 eV. Unaveraged, it is under 0.002, as in a gap or a very light band, from about +0.83 to +1.33 eV.", "The remaining notes are on the crystal's structure and ground state.", "The electrons with a U may settle in several states, and this is the lowest that a search found in this cell.", "The crystal comes out as a metal with its U, which suits insulators: a U favours moments, and an order of charges or orbitals that would open a gap can be missed."]}, "run_times": {"this_property": ["Our DFT code, r²SCAN+U single point with density of states (14 atoms, 8×8×8 k-mesh, 15×15×15 k-mesh for the density of states, spin-polarised): 92 s on 16 vCPUs (Intel Xeon)."]}}